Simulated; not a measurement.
{"material": "amorphous Ti₇₉La₁₃Nb₈ oxide", "family": "optical oxide films and glasses", "design": {"base": "Ti", "second": "Nb", "second_percent": 8, "third": "La", "third_percent": 13, "fourth": null, "fourth_percent": 0}, "nominal_atomic_percent": {"La": 4.37, "Nb": 2.69, "O": 66.39, "Ti": 26.55}, "method": "One cell of this glass, which learned potentials quenched from the melt and DFT then relaxed. One cell's values scatter about the glass's. Springs kept the hot anions from pairing. So fast a quench leaves more disorder than a real glass has, and the composition may really crystallise or unmix. VASP then calculated the cells in r²SCAN+rVV10 at one k-point, without spin. A learned potential proposes how the ions follow a strain or a field, and directions in which it slides are pinned. That can leave one cell's modulus a fifth too high. The moduli are Voigt's averages, an upper bound. Neighbours are counted within 1.32 times the cation's usual distance to its three nearest anions, and their means are over the cations. The mean bond length averages each kind of bond's median. The formation energy is from the elements' crystals and molecules, with no correction. The electrons' responses are plain r²SCAN's. The spectrum is of independent electrons on a finer mesh, with the empty bands raised by HSE06's shift. Tauc's line is fitted where α is 30,000 to 200,000 per cm, and no gap is given where it ends well below the cells' lowest transitions. The index is at 633 nm, from ε∞ in a finite field, with that spectrum's dispersion.", "check_against_measurements": {"summary": "Against measurements on dense films and bulk glasses of oxides and oxynitrides, this method's mean error, and its root-mean-square error in a change, were: density 1% low and 5% (45 cases); Young's modulus 18% low and 21% (29 cases); index 1% high and 3% (34 cases); dielectric constant κ 3% low and 37% (76 cases); Tauc gap 13% low and 23% (31 cases, and 1 with no value). Over amorphous materials of all sorts, they were 1% high and 2% for 50 bond lengths, and 1% high and 13% for 53 coordination numbers. No formation energy or thermal conductivity was compared.", "properties": {"density": {"bar": "met", "least_change_taken_as_resolved": "12%"}, "Young's modulus": {"bar": "missed, with an error in a change of 21% (23% among films), against a bar of 11% and 64% for predicting no change", "least_change_taken_as_resolved": "26%"}, "refractive index": {"bar": "missed, with an error in a change of 4.1% among films, against a bar of 3.5% and 19% for predicting no change", "least_change_taken_as_resolved": "7%"}, "dielectric constant κ": {"bar": "missed, with an error in a change of 37% (45% among films), against a bar of 15% and 90% for predicting no change", "least_change_taken_as_resolved": "57%"}, "Tauc gap": {"bar": "missed, with an error in a change of 23%, against a bar of 9% and 39% for predicting no change", "least_change_taken_as_resolved": "26%"}, "mean bond length": {"bar": "missed, with an error in a change of 2.7% among films, against a bar of 2% and 22% for predicting no change", "least_change_taken_as_resolved": "4%"}, "mean coordination number": {"bar": "missed, with an error in a change of 13% (15% among films), against a bar of 10% and 69% for predicting no change", "least_change_taken_as_resolved": "17%"}}}, "atoms_in_the_cell": {"La": 4, "Nb": 2, "O": 65, "Ti": 27}, "density_g_per_cm3": 4.413, "youngs_modulus_gpa": 114.03, "mean_coordination": 6.121, "mean_bond_length_angstrom": 2.044, "formation_energy_ev_per_atom": -3.345, "bulk_modulus_gpa": 110.899, "shear_modulus_gpa": 42.913, "failures": [], "structure_from_the_learned_potential": {"cubic_cell_side_angstrom": 10.512, "positions_angstrom": {"La": [[8.86, 8.439, 2.616], [2.917, 7.874, 2.791], [2.827, 2.561, 2.243], [3.417, 6.346, 9.608]], "Nb": [[5.646, 5.686, 2.675], [9.057, 7.203, 6.039]], "O": [[5.757, 6.899, 8.087], [6.67, 4.591, 1.172], [3.01, 2.401, 10.378], [9.375, 3.671, 4.644], [2.966, 1.504, 4.354], [4.864, 0.87, 9.476], [7.581, 1.388, 2.988], [6.249, 4.96, 6.5], [1.996, 6.136, 4.572], [4.145, 9.873, 3.356], [5.845, 9.878, 1.338], [5.25, 1.955, 2.147], [5.071, 8.716, 5.875], [2.994, 3.336, 7.958], [9.083, 7.41, 8.139], [9.817, 8.673, 4.906], [9.454, 4.682, 10.392], [3.877, 1.016, 6.707], [2.83, 10.201, 0.963], [6.755, 9.517, 9.221], [4.876, 6.403, 4.332], [1.858, 6.834, 1.04], [2.276, 8.009, 8.022], [4.254, 8.358, 10.037], [8.855, 5.365, 6.727], [0.852, 1.359, 1.868], [6.766, 4.18, 3.61], [8.88, 2.886, 1.476], [9.362, 10.418, 1.363], [1.518, 1.484, 8.024], [6.936, 9.376, 3.815], [1.786, 4.489, 10.444], [8.349, 0.154, 5.627], [0.047, 2.09, 9.91], [3.712, 6.17, 6.525], [7.249, 2.773, 5.741], [10.269, 9.623, 7.38], [6.373, 0.484, 7.134], [7.418, 8.29, 6.678], [0.468, 7.059, 6.694], [0.867, 4.502, 2.565], [7.896, 7.746, 0.129], [7.366, 6.562, 5.049], [0.416, 4.255, 8.137], [4.231, 3.306, 5.75], [7.091, 6.793, 2.332], [0.504, 9.693, 9.717], [3.908, 4.396, 3.259], [1.788, 3.749, 5.267], [8.61, 1.084, 8.886], [10.028, 1.619, 6.67], [5.89, 2.702, 8.017], [0.811, 8.969, 2.322], [1.632, 0.311, 5.791], [0.398, 6.581, 9.498], [7.016, 2.118, 0.019], [7.524, 5.831, 9.32], [10.051, 1.037, 4.109], [4.459, 6.342, 1.456], [5.533, 0.727, 4.861], [8.183, 3.703, 8.523], [2.564, 8.673, 5.07], [9.766, 6.19, 4.429], [4.969, 4.466, 9.456], [9.57, 6.415, 1.628]], "Ti": [[10.429, 0.68, 8.472], [7.693, 4.63, 5.135], [5.888, 0.172, 2.94], [8.883, 1.958, 5.359], [4.265, 2.733, 9.149], [7.304, 7.787, 8.857], [0.623, 5.584, 0.912], [5.691, 7.027, 6.162], [0.459, 4.826, 4.274], [5.523, 2.077, 6.233], [6.861, 2.775, 1.858], [10.418, 10.298, 5.602], [9.509, 1.381, 2.336], [0.959, 10.187, 1.052], [6.723, 9.803, 5.656], [1.459, 3.15, 9.175], [3.549, 10.412, 5.038], [3.475, 4.85, 4.956], [2.44, 2.117, 6.287], [9.549, 5.349, 8.556], [8.742, 2.748, 10.015], [6.458, 4.614, 8.287], [2.271, 7.317, 6.203], [8.015, 5.975, 0.714], [6.718, 0.752, 8.902], [4.471, 9.952, 0.119], [0.509, 8.121, 8.504]]}}, "structure_relaxed_by_dft": {"cubic_cell_side_angstrom": 10.497, "positions_angstrom": {"La": [[8.791, 8.43, 2.568], [2.889, 7.899, 2.803], [2.824, 2.547, 2.257], [3.448, 6.364, 9.601]], "Nb": [[5.603, 5.675, 2.663], [9.004, 7.22, 6.057]], "O": [[5.746, 6.862, 8.08], [6.622, 4.578, 1.159], [3.012, 2.392, 10.359], [9.427, 3.575, 4.608], [2.985, 1.523, 4.38], [4.883, 0.889, 9.453], [7.551, 1.372, 2.977], [6.26, 4.982, 6.445], [1.956, 6.127, 4.568], [4.113, 9.886, 3.381], [5.784, 9.864, 1.336], [5.233, 1.961, 2.139], [5.048, 8.734, 5.857], [3.009, 3.336, 7.95], [9.046, 7.433, 8.132], [9.803, 8.583, 4.872], [9.44, 4.655, 10.388], [3.893, 1.039, 6.704], [2.79, 10.148, 0.973], [6.81, 9.525, 9.205], [4.858, 6.414, 4.325], [1.868, 6.824, 1.037], [2.251, 7.967, 8.027], [4.301, 8.403, 9.929], [8.803, 5.361, 6.752], [0.845, 1.351, 1.88], [6.819, 4.202, 3.587], [8.858, 2.897, 1.492], [9.331, 10.434, 1.334], [1.541, 1.46, 8.032], [6.907, 9.37, 3.817], [1.786, 4.496, 10.412], [8.384, 0.093, 5.645], [0.069, 2.074, 9.903], [3.697, 6.157, 6.51], [7.283, 2.791, 5.727], [10.288, 9.596, 7.344], [6.386, 0.518, 7.112], [7.361, 8.278, 6.688], [0.437, 7.001, 6.709], [0.876, 4.478, 2.556], [7.883, 7.731, 0.167], [7.346, 6.607, 5.036], [0.417, 4.226, 8.121], [4.262, 3.34, 5.718], [7.075, 6.763, 2.332], [0.48, 9.66, 9.702], [3.924, 4.407, 3.237], [1.793, 3.743, 5.255], [8.614, 1.097, 8.867], [10.047, 1.597, 6.67], [5.887, 2.725, 7.993], [0.765, 8.947, 2.312], [1.635, 0.33, 5.782], [0.342, 6.569, 9.511], [7.025, 2.121, 0.013], [7.526, 5.824, 9.325], [10.03, 0.968, 4.099], [4.461, 6.411, 1.444], [5.537, 0.745, 4.85], [8.172, 3.695, 8.509], [2.52, 8.662, 5.107], [9.604, 6.034, 4.472], [4.983, 4.485, 9.426], [9.555, 6.381, 1.652]], "Ti": [[10.421, 0.672, 8.442], [7.798, 4.669, 5.061], [5.86, 0.179, 2.941], [8.875, 1.917, 5.382], [4.288, 2.753, 9.142], [7.278, 7.773, 8.874], [0.63, 5.579, 0.904], [5.686, 7.017, 6.152], [0.463, 4.782, 4.266], [5.554, 2.113, 6.204], [6.851, 2.773, 1.851], [10.416, 10.226, 5.553], [9.492, 1.389, 2.344], [0.912, 10.17, 1.049], [6.692, 9.804, 5.661], [1.49, 3.124, 9.17], [3.536, 10.38, 5.084], [3.481, 4.864, 4.953], [2.439, 2.108, 6.263], [9.554, 5.327, 8.53], [8.763, 2.762, 10.012], [6.475, 4.628, 8.233], [2.231, 7.285, 6.214], [7.999, 5.94, 0.726], [6.738, 0.772, 8.892], [4.423, 9.974, 0.107], [0.483, 8.109, 8.509]]}}, "run_times": ["melt and quench on the learned potential PET-MAD-S 1.6 (with VASP's single points, to correct its pressure), 6 runs (98 to 104 atoms): 7,316 to 7,815 s each on 4 vCPUs (AMD EPYC).", "r²SCAN+rVV10 relaxation in VASP, 6 runs (98 to 104 atoms): 441 to 4,825 s each on 16 vCPUs (AMD EPYC, Intel Xeon).", "r²SCAN response to a field in VASP, 4 runs (98 to 104 atoms): 2,975 to 3,770 s each on 16 vCPUs (AMD EPYC).", "r²SCAN+rVV10 force constants in VASP, 4 runs (98 to 104 atoms): 729 to 1,603 s each on 16 vCPUs (AMD EPYC).", "r²SCAN+rVV10 elastic constants in VASP, 6 runs (98 to 104 atoms): 1,124 to 3,447 s each on 16 vCPUs (AMD EPYC).", "HSE06 levels in VASP, 4 runs (98 to 104 atoms): 361 to 482 s each on 16 vCPUs (AMD EPYC).", "r²SCAN optical spectrum in VASP, 4 runs (98 to 104 atoms): 788 to 1,406 s each on 16 vCPUs (AMD EPYC)."]}